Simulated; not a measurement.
{"formula": "RhPd6Pt", "space_group": "P4/mmm", "property": "magnetic ground state among collinear orders", "method": {"name": "r²SCAN", "program": "dft", "known_error": "On metals with no moment on V to Ni or in an f shell in our tests, it told rightly whether a magnet has a net moment or is an antiferromagnet in 4 of 7, gave moments to 7 of 18 that have no magnetic order, and made weak magnets' moments several times too large. Its competing phases and elements may have used any of our builds. Put on one zero, their energies agreed within 0.13 meV per atom in nine of ten, but about one magnetic run in fifty ended in another state."}, "notes": ["The moments are spins alone, and a site's is that within a sphere whose radius is about 0.4 of its atom's shortest bond.", "A label such as Pd1 counts that element's sites, in the structure's order.", "The values with spin–orbit coupling rest on a further run, with no atom moved and the spins started along c. All the others leave it out.", "The magnetic orders were compared without spin–orbit coupling, which is strong on Rh, and can change which is lowest.", "r²SCAN can give a metal moments that are too large, or that the real one lacks, and can choose the wrong order."], "caution": "Some of these results are doubtful; see the notes after them.", "values": {"magnetic_order": "ferromagnetic", "kind_of_order_is_decided_in_this_method": true, "net_moment_μB_per_formula_unit": 3.93, "magnetisation_T": 0.38, "site_moments_μB": {"Rh": 1.27, "Pd1": 0.49, "Pd2": 0.35, "Pd3": 0.41, "Pt": 0.33}, "spin_polarisation_at_fermi_level_percent": -45, "with_spin_orbit": {"sizes_of_spin_moments_μB": {"Rh": 1.26, "Pd": {"from": 0.35, "to": 0.47}, "Pt": 0.32}, "net_spin_moment_μB_per_formula_unit": 3.86}, "without_it_on_the_same_k_points": {"sizes_of_spin_moments_μB": {"Rh": 1.33, "Pd": {"from": 0.39, "to": 0.51}, "Pt": 0.38}, "net_spin_moment_μB_per_formula_unit": 4.23}, "list_of_orders": [{"order": "parallel spins", "energy_meV_per_magnetic_atom": 0}, {"order": "spins opposed in none of the Rh–Rh pairs at 3.90 Å and half at 7.83 Å", "energy_meV_per_magnetic_atom": 16.3}, {"order": "spins opposed in none of the Rh–Rh pairs at 3.90 Å and all at 7.83 Å", "energy_meV_per_magnetic_atom": 44}, {"order": "spins opposed in half of the Rh–Rh pairs at 3.90 Å and none at 7.83 Å (0.6 μB on Rh and no moment on Pd)", "energy_meV_per_magnetic_atom": 102}]}, "structure": {"cell": {"a": 3.899, "c": 7.835}, "sites": [["Rh", "1a", 0, 0, 0], ["Pd", "1c", 0.5, 0.5, 0], ["Pd", "1d", 0.5, 0.5, 0.5], ["Pd", "4i", 0, 0.5, 0.2464], ["Pt", "1b", 0, 0, 0.5]], "relaxed_in": "r²SCAN", "starting_structure": "a calculated one from the Alexandria database"}, "ground_state": {"method": "r²SCAN", "program": "dft", "energy_above_hull_meV_per_atom": 38}, "notes_on_the_results": {"notes": ["By their coarse meshes of k-points, the list's energies can be several meV off.", "The polarisation is averaged over about 0.1 eV, and is negative since it favours the minority spin.", "This is the lowest state found from 13 collinear starts. The list's distances and energies, per Rh, are from rougher runs with fewer k-points, on the structure relaxed from parallel spins. With the two compared states relaxed and with the full k-points, the best other state of short period (spins opposed in none of the pairs at 3.90 Å and all at 7.83 Å) lies 44 meV per Rh higher. An order that turns over less often, as with two layers up and two down, or unevenly, as with one spin in four, lies closer to parallel spins, at +23 meV per Rh with the full k-points, but isn't counted as the best other state. The list leaves out further states, from +107 up."]}}